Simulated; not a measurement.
{"formula": "LiF", "space_group": "Fm-3m", "property": "the electronic and static permittivities, Born charges and optical vibrations at Γ", "method": {"name": "the dielectric response, starting from the crystal as relaxed in r²SCAN", "program": "our DFT code", "run_in": "r²SCAN", "as_run": ["Our DFT code calculated the response to a field and the vibrations at Γ by perturbation theory in r²SCAN, for the relaxed crystal."], "by_quantity": ["birefringence: r²SCAN, of the electrons alone, at long wavelengths; in size", "refractive index: r²SCAN, of the electrons alone, at long wavelengths"], "in_general": "Perturbation theory gives the electronic permittivity and, except in most magnets, the Born charges. Where it can't take the ground state's functional, another stands in. Harmonic vibrations give the ions' part. Against measurements, r²SCAN's electronic permittivity was typically 5% off (HSE06's 2%), at worst 31% high or 66% low, and the top frequency 3%. Across 120 crystals, r²SCAN's static permittivity was typically 4% off below 20, and 21% above. Our DFT code gives the electrons' response and force constants. A repeat uses VASP. Our own scripts take slopes where runs give only forces or Berry phases, impose symmetry and sum rules, find the modes, and apply Gonze and Lee's formulas."}, "notes": ["Our DFT code calculated the response to a field and the vibrations at Γ by perturbation theory in r²SCAN, for the relaxed crystal."], "structure": {"cell": {"a": 3.99}, "sites": [["Li", "4a", 0, 0, 0], ["F", "4b", 0.5, 0.5, 0.5]], "relaxed_in": "r²SCAN", "starting_structure": "a measured one from the Crystallography Open Database"}, "values": {"electronic_permittivity": 1.99, "static_permittivity": 8.5, "refractive_index": 1.412, "birefringence": 0, "lowest_optical_vibration_at_Γ_in_cm⁻¹": 319, "highest_vibration_at_Γ_without_the_longitudinal_shift_in_cm⁻¹": 319, "highest_vibration_at_Γ_with_the_longitudinal_shift_in_cm⁻¹": 659}, "notes_on_the_results": {"notes": ["Electronic permittivity ε∞, with the ions held: 1.99. Well below the gap and above the vibrations, the mean gives a refractive index of 1.412.", "Born charges in e, as means over directions: Li +1.04, F −1.04.", "Static permittivity, with the ions free and the cell held: 8.51. The ions' part comes from the vibration at 319 cm⁻¹, whose kinetic energy is 73% Li and 27% F.", "Optical vibrations at Γ, without the longitudinal shift, in cm⁻¹: 319* (×3). Those marked * are infrared-active. With the field that a long polar wave brings, the highest frequency in any direction is 659 cm⁻¹."]}, "run_times": {"this_calculation": ["Our DFT code, r²SCAN DFPT Γ-point phonons, permittivity and Born charges with their ground state (2 atoms, 8×8×8 k-mesh): 4 s on 4 vCPUs (Intel Xeon)."]}}